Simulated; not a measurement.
{"formula": "Cd(BF4)Br", "space_group": "C2/m", "property": "relaxed structure and formation energy", "method": {"name": "r²SCAN+rVV10", "program": "dft", "known_error": "On layered crystals in our tests, it missed measured formation enthalpies by 0.08 eV per atom and volumes by 1.9% on average; but in 131 F-rich crystals, r²SCAN+rVV10, mostly without a U, made every volume smaller than the measured one, by 6% on average. Its competing phases and elements may have used any of our builds. Put on one zero, their energies agreed within 0.13 meV per atom in nine of ten, but about one magnetic run in fifty ended in another state."}, "notes": ["DFT took every step of the relaxation. No distortion of lower symmetry was looked for, except any that an order of spins or orbitals brings, so the crystal may be unstable against one.", "The hull is built from a list of measured and predicted phases of these elements, in the same method. Most of those were relaxed by a learned potential and then loosely by DFT, which in a few left the potential's cell as it was.", "A label such as F1 counts that element's sites, in the structure's order.", "Our list of phases has no other structure of this formula, so none was compared.", "The gap of a halide in r²SCAN+rVV10 is typically 25 to 35% too narrow, by our tests."], "caution": "Some of these results are doubtful; see the notes after them.", "values": {"formation_energy_eV_per_atom": -2.492, "energy_above_hull_meV_per_atom": 66, "cohesive_energy_eV_per_atom": 4.3, "band_gap_eV": 3.85, "gap_is_direct": false, "least_direct_gap_eV": 3.86, "density_g_per_cm3": 4.12, "volume_Å3_per_atom": 16.06, "magnetic_order": "none", "dimensions_of_bonding": 3, "is_polar": false, "nearest_neighbours_Å": {"B–F": 1.39, "Cd–F": 2.19, "Cd–Br": 2.56}, "neighbours": {"Cd": "4 F (1 at 2.19, 2 at 2.40 and 1 at 2.48 Å) and 2 Br at 2.56 and 2.70 Å", "B": "4 F (2 at 1.39, 1 at 1.40 and 1 at 1.42 Å)", "Br": "2 Cd at 2.56 and 2.70 Å (83° apart)", "F1": "1 B at 1.42 Å and 1 Cd at 2.19 Å (B–F–Cd 149°)", "F2": "1 B at 1.40 Å and 1 Cd at 2.48 Å (B–F–Cd 145°)", "F3": "1 B at 1.39 Å and 1 Cd at 2.40 Å (B–F–Cd 160°)"}, "shortest_distances_of_other_pairs_Å": {"Cd–Cd": 3.47}, "lowest_mixture_of_other_formulas": [{"formula": "Cd(BF4)2", "space_group": "Pbca", "share_of_atoms": 0.786, "formation_energy_eV_per_atom": -2.97, "structure_is_from": "the Materials Project"}, {"formula": "CdBr2", "space_group": "P6_3mc", "share_of_atoms": 0.214, "formation_energy_eV_per_atom": -1.048, "structure_is_from": "the Materials Project"}], "energy_above_that_mixture_meV_per_atom": 66, "lower_form_from_a_second_start": {"space_group": "C2/m", "cell": {"a": 9.447, "b": 6.609, "c": 8.856, "beta": 117.85}, "sites": [["Cd", "4i", 0.1854, 0, 0.202], ["B", "4i", 0.3833, 0, 0.6594], ["Br", "4i", 0.1237, 0, 0.8822], ["F", "4i", 0.3495, 0, 0.487], ["F", "4i", 0.4505, 0, 0.2383], ["F", "8j", 0.1839, 0.3278, 0.3078]]}}, "structure": {"cell": {"a": 9.948, "b": 6.842, "c": 7.531, "beta": 118.66}, "sites": [["Cd", "4i", 0.192, 0, 0.1809], ["B", "4i", 0.4019, 0, 0.7082], ["Br", "4i", 0.0692, 0, 0.794], ["F", "4i", 0.3664, 0, 0.5013], ["F", "4i", 0.4386, 0, 0.1741], ["F", "8j", 0.1625, 0.334, 0.2552]], "relaxed_in": "r²SCAN+rVV10", "before_relaxation": {"source": "a calculated one from the Alexandria database", "space_group": "C2/m", "cell": {"a": 11.02, "b": 6.977, "c": 8.06, "beta": 120.04}, "sites": [["Cd", "4i", 0.1535, 0, 0.2117], ["B", "4i", 0.3871, 0, 0.6855], ["Br", "4i", 0.1084, 0, 0.8619], ["F", "4i", 0.3574, 0, 0.4877], ["F", "4i", 0.4708, 0, 0.1924], ["F", "8j", 0.1799, 0.3351, 0.2919]]}}, "notes_on_the_results": {"notes": ["The crystal's relaxation moved far from the starting structure.", "Through its 2 Br and 4 F, Cd shares an edge with 1 Cd, and corners with 4 B. Through its 4 F, B shares corners with 4 Cd.", "The crystal's strongest bonds, judged by their lengths, formed layers before its relaxation, and now form a three-dimensional network. A bond that joins them, Cd–F, has shortened from 3.58 to 2.48 Å.", "Started from a learned potential's guess instead, DFT relaxes the crystal into another form, with space group C2/m and 17.46 Å³ per atom, which is 4 meV per atom lower.", "Neighbours in that form: Cd has 4 F (1 at 2.26, 2 at 2.36 and 1 at 2.37 Å) and 2 Br at 2.61 and 2.66 Å. B has 4 F (3 at 1.40 and 1 at 1.41 Å). Br has 2 Cd at 2.61 and 2.66 Å (88° apart). F1 has 1 B at 1.41 Å and 1 Cd at 2.26 Å (B–F–Cd 154°). F2 has 1 B at 1.40 Å and 1 Cd at 2.37 Å (B–F–Cd 152°). F3 has 1 B at 1.40 Å and 1 Cd at 2.36 Å (B–F–Cd 156°). The shortest Cd–Cd distance is 3.66 Å.", "The other values and the later notes are of the crystal, and not of that form.", "The formation energy is relative to hcp Cd, α-rhombohedral B, solid Br₂ and F₂ molecules.", "No moments survive from a start with parallel spins.", "The band gap is indirect, from a point near k = (0.33, 0.33, 0) to Γ. The least direct gap lies at Γ. Here k is in the reciprocal axes of the conventional cell."]}, "run_times": {"relaxation_and_ground_state": ["The learned potential PET-MAD, first guess at the structure, which DFT may not use (14 atoms): 10 s on 4 vCPUs (AMD EPYC).", "r²SCAN+rVV10 single point, 2 runs (14 atoms, spin-polarised): 15 s (36 k-points) and 17 s (48 k-points) on 4 vCPUs (Intel Xeon).", "r²SCAN+rVV10 single point (14 atoms, 180 k-points): 11 s on 16 vCPUs (Intel Xeon).", "r²SCAN+rVV10 relaxation, 5 runs (14 atoms): from 6 s (36 k-points, 6 steps) to 13 s (24 k-points, 11 steps) on 16 vCPUs (Intel Xeon), summing to 45 s.", "r²SCAN+rVV10 single point with band energies, 2 runs (14 atoms, 45 k-points): 8 s (bands at 36 k-points) and 11 s (bands at 107 k-points) on 16 vCPUs (Intel Xeon).", "Together these used 23 vCPU-minutes."]}}